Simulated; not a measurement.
{"formula": "CsMgI3", "space_group": "P6_3/mmc", "property": "Bader charges", "method": {"name": "r²SCAN+rVV10, with Bader's analysis of the density", "program": "our DFT code", "known_error": "In our tests on over 100 crystals, our DFT code's and VASP's mean charges of an element differed by 0.01 e in the median, and by about 0.3 e at most, in perchlorates, where our DFT code's match a calculation with all the electrons."}, "notes": ["A Bader charge is not an oxidation state: in a salt it's usually smaller, and in an alloy it also counts how the atoms share the space.", "Our own script averages the atoms' charges, and gives any maximum of the density on a bond between two like atoms of a non-metal or metalloid to those atoms.", "The values leave out spin–orbit coupling.", "The remaining notes are on the crystal's structure and ground state.", "The gap of a halide in r²SCAN+rVV10 is typically 25 to 35% too narrow, by our tests."], "caution": "The crystal's structure or ground state is in some doubt; see the notes after the results.", "values": {"mean_charges_e": {"Cs": 0.85, "Mg": 1.68, "I": -0.84}, "mean_basin_volumes_Å3": {"Cs": 41.4, "Mg": 6.4, "I": 50.9}}, "structure": {"cell": {"a": 8.164, "c": 6.942}, "sites": [["Cs", "2c", "1/3", "2/3", 0.25], ["Mg", "2a", 0, 0, 0], ["I", "6h", 0.8347, 0.6694, 0.25]], "relaxed_in": "r²SCAN+rVV10", "starting_structure": "a calculated one from the Materials Project"}, "ground_state": {"method": "r²SCAN+rVV10", "program": "our DFT code", "energy_above_hull_meV_per_atom": 0, "magnetic_order": "none"}, "notes_on_the_results": {"notes": ["The remaining notes are on the crystal's structure and ground state.", "Learned potentials relaxed some other structures of this formula and put them higher, and DFT didn't calculate them, so one may still be lower."]}, "run_times": {"this_property": ["Our DFT code, r²SCAN+rVV10 single point with Bader charges (10 atoms, 150 k-points): 42 s on 4 vCPUs (Intel Xeon)."]}}